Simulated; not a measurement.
{"material": "amorphous La₆₂Hf₃₈ oxynitride with 35% N", "nominal_atomic_percent": {"Hf": 15.58, "La": 25.43, "N": 20.65, "O": 38.34}, "how_its_cells_were_made": "The learned potential PET-MAD-S 1.6 cooled 6 melts of about 100 atoms (starting temperature 4400 to 4500 K) at 97 to 300 K/ps, with its pressure corrected to DFT's, to 45% of their starting temperature, and then to 300 K in a few ps. VASP, in r²SCAN+rVV10 without spin, then relaxed each glass's atoms and volume at 0 K. Springs kept the hot anions from pairing. So fast a quench leaves more disorder than a real glass has, and the composition may really crystallise or unmix.", "cell": "Number 2 of 6. One cell's values scatter about the glass's.", "atoms_in_the_cell": {"Hf": 15, "La": 26, "N": 20, "O": 39}, "structure": {"method": "A learned potential's quench, last relaxed in r²SCAN+rVV10 by our DFT code.", "cubic_cell_side_angstrom": 11.858, "positions_angstrom": {"Hf": [[10.86, 9.95, 9.36], [7.35, 11.06, 3.44], [7.3, 2.51, 5.41], [11.71, 8.92, 0.49], [8.94, 8.32, 3.36], [2.61, 4.68, 9.06], [3.14, 2.31, 6.33], [3.41, 10.66, 1.86], [5.81, 10.24, 10.06], [1.72, 5.21, 0.37], [5.92, 8.22, 1.21], [10.68, 3.89, 11.85], [10.32, 2.99, 3.16], [5.48, 8.33, 4.87], [8.25, 10.36, 0.44]], "La": [[5.57, 11.61, 6.75], [8.34, 7.08, 10.91], [8.24, 0.54, 9.07], [4.91, 1.79, 3.1], [8.86, 5.65, 5.5], [2.76, 8.22, 11.12], [2.4, 10.87, 5.26], [3.41, 7.79, 7.53], [0.83, 0.68, 0.5], [7.05, 4.96, 2.26], [10.78, 11.09, 3.03], [2.44, 11.04, 8.98], [10.08, 0.59, 6.16], [1.8, 3.06, 3.1], [7.84, 1.82, 0.42], [5.57, 4.96, 10.44], [4.28, 1.52, 11.26], [2.86, 7.07, 3.28], [5.31, 5.03, 6.06], [8.21, 9.15, 6.76], [11.34, 6.26, 2.73], [11.53, 6.52, 9.3], [0.29, 2.1, 9.17], [11.69, 8.66, 6.03], [8.78, 4.07, 8.72], [0.8, 4.97, 6.2]], "N": [[8.95, 6.23, 3.1], [2.96, 0.93, 1.5], [10.59, 8.7, 2.25], [1.88, 3.27, 7.71], [1.24, 10.28, 0.95], [9.09, 10.36, 4.43], [4.29, 9.34, 0.58], [0.93, 7.06, 0.74], [1.6, 6.25, 8.06], [9.9, 5.28, 10.64], [6.28, 3.81, 4.14], [9.22, 2.42, 4.7], [6.82, 7.18, 5.78], [7.14, 11.64, 11.14], [7.43, 9.24, 2.2], [8.62, 11.82, 1.89], [9.97, 9.81, 11.21], [0.21, 4.17, 1.43], [6.46, 6.39, 0.39], [6.81, 10.37, 8.36]], "O": [[2.87, 9.49, 3.4], [5.22, 7.47, 2.99], [9.23, 3.55, 1.48], [10.55, 5.33, 7.34], [9.67, 10.85, 7.87], [5.17, 11.29, 2.71], [0.86, 6.97, 4.62], [2.81, 1.32, 4.57], [9.71, 7.78, 5.28], [6.57, 10.03, 5.15], [4.06, 9.13, 9.4], [11.63, 1.55, 2.83], [10.44, 8.34, 8.17], [10.13, 1.99, 8.05], [7.49, 4.11, 6.73], [10.68, 2.06, 11.14], [0.53, 8.81, 10.21], [2.06, 1.05, 10.5], [2.84, 4.96, 2.03], [3.82, 3.44, 10.25], [6.93, 8.97, 11.34], [3.95, 6.94, 5.34], [1.69, 9.48, 7.2], [2.78, 3.97, 5.07], [6.57, 0.86, 4.41], [5.08, 2.41, 6.42], [7.43, 2.74, 10.1], [4.62, 11.8, 9.59], [3.14, 5.96, 10.88], [4.35, 5.45, 8.29], [0.04, 10.93, 5.17], [3.06, 0.39, 7.1], [0.87, 4.35, 10.45], [5.86, 2.75, 1.11], [11.52, 4.22, 4.17], [7.67, 0.99, 6.87], [0.14, 11.56, 9.15], [4.27, 9.55, 6.12], [7.36, 5.91, 9.33]]}}, "density": {"method": "The volume that VASP's r²SCAN+rVV10 gave after the learned potential's quench.", "known_error": "It was 4% from the measured density (root mean square) in 45 oxide glasses and dense films.", "g_per_cm3": 7.16}, "thermal_conductivity": {"method": "Calculated by the harmonic theory of Allen and Feldman, in r²SCAN+rVV10 without spin, by our plane-wave PAW DFT code. That relaxed the cell's atoms again at its volume, to 0.003 eV/Å, and found its force constants by perturbation theory, at 500 eV and Γ. They were interpolated to 4×4×4 wavevectors, with the long-ranged forces of the Born charges. A mode's diffusivity sums its couplings to the others by the heat flux, and we gave that sum's delta function a Gaussian's standard deviation of 0.86 meV, which is four spacings of the lower half of the modes. The modes have Bose–Einstein statistics, and the structure is frozen at every temperature. Anharmonicity, the long free paths of sound waves, any electrons' heat and a film's interfaces are left out.", "known_error": "It usually reads low, and it failed its check on films. For about 55 bulk oxide glasses at room temperature, it gave a median 0.8 of the measured value, and 0.65 to 1.1 for eight in ten. About a quarter of those were measured as diffusivities, which we multiplied by our own heat capacities. For 19 oxide and nitride films the median was 0.8 too, but that range was 0.5 to 1.6, and it predicted the changes between one laboratory's films no better than assuming none. In–Zn and In–Ga–Zn oxides read 0.45 to 0.75, and no oxide of Hf or Zr could be checked. Other temperatures are nearly unchecked, and the cold values can be much lower still, as Si₃N₄'s was at 100 K.", "at_300_k_w_per_m_k": 0.73, "along_x_y_and_z_at_300_k_w_per_m_k": [0.756, 0.719, 0.714], "by_temperature_w_per_m_k": {"100 K": 0.422, "150 K": 0.547, "200 K": 0.632, "250 K": 0.69, "300 K": 0.73, "400 K": 0.777, "500 K": 0.802, "600 K": 0.817}}, "dielectric_response": {"method": "Perturbation theory in r²SCAN+rVV10 by our DFT code, on a shifted 2×2×2 mesh, with the ions' part from the harmonic modes at Γ. One soft mode can dominate that part in a cell.", "known_error": "These weren't themselves checked against measurements. In 356 oxide cells both constants were a median 2% above those of a method in VASP, whose static constant erred by about 25% against measured oxides. That one was 1.6 to 1.8 times too high for five of nine films with much La or Zr, and only 0.4 to 0.6 of the four highest measured constants, those of Nb₂O₅, SrTa₂O₆, LaLuO₃ and a bismuth borate.", "electronic_dielectric_constant": 5.08, "static_dielectric_constant": 26.7, "mean_born_charges_e": {"Hf": 4.27, "La": 4.09, "N": -3.21, "O": -2.72}}, "notes_on_the_results": {"remarks": ["1 of the 6 melts showed Bragg peaks at first, and ended amorphous only when cooled again, faster."]}, "run_times": ["r²SCAN+rVV10 relaxation, perturbation theory with a field and Allen–Feldman sums in our DFT code (100 atoms): 1,016 s on 16 vCPUs (AMD EPYC)."]}